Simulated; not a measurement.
{"material": "amorphous Ta₂O₅", "defect": "Cl in place of O", "method": "These results are calculated by density functional theory, in the hybrid HSE06 unless a key names another functional. The film is modelled by 6 periodic cells, with no surface, which were chosen from 8 for a low energy and a wide gap. First the learned potential PET-MAD-S 1.6 quenched them from the melt at about 70 K/ps, with springs to keep hot anions from pairing. r²SCAN then aged each by keeping whichever of over 100 local disturbances lowered it, and r²SCAN+rVV10 relaxed it to zero stress. Plain r²SCAN then relaxed its atoms once more. Each site is a random O atom of a cell. The film only relaxes about the defect, and isn't melted or annealed with it, so an impurity that was there during growth may be bonded otherwise. Our plane-wave PAW DFT code relaxed each charge at fixed volume and spin, first in r²SCAN (500 eV) from distorted starts and from the neighbouring charges' structures, and then in HSE06 (450 eV) from the best of those, at Γ. Spin–orbit coupling and zero-point motion are left out. Charged cells have Kumagai and Oba's correction, and vertical levels that of Gake et al., both in our own code, with the film's dielectric constants from perturbation theory in r²SCAN, at Γ in one to three of its cells.", "known_error": "In our tests, mostly on vacancies, H and main-group guests in oxides and nitrides, a site's thermodynamic level in HSE06 moved by 0.05 eV in VASP at the same structures (root mean square), by 0.2 in a cell four times as large, and by 0.2 with 60% more starts, which moved a mean of six sites by 0.1. Most hardly moved, and a few by 1 eV or more. Those starts moved HSE06's vertical levels by 0.4 eV, and formation energies in both HSE06 and r²SCAN by 0.2, apart from two sites in Si₃N₄. Where we compared them, HSE06's gaps of such cells lay from about 1.5 eV under measured ones (SiO₂ and AlN) to about 1 over (Nb₂O₅), so whether a level near an edge is in a real film's gap isn't settled.", "check_against_measurements": "In HSE06, eleven vertical levels in amorphous oxides were 0.9 eV from measured absorption, photoemission and detrapping energies (root mean square), which misses our bar of 0.6, though an absorption also has the attraction that these leave out. The error in a change was 1.2 eV, against 2.1 for predicting none. HSE06's thermodynamic levels in two silicate glasses failed against redox potentials in melts: under 80% of pairs were in order, and changes were worse than predicting none. A melt compensates each charge and these cells don't, and the errors follow the defect's charge, by about 1 eV for each unit.", "definitions": "A level is the Fermi level at which two relaxed charges are equal in energy, whatever barrier lies between them. A vertical level keeps the atoms of its first charge, and has no attraction between electron and hole. Each method's edges are its own highest filled and lowest empty levels of the same cell with nothing added. They can be tail states, and they and the film's own traps can lie on the miscoordinated atoms that a fast quench leaves. U is the level at which a charge gains an electron less that at which it loses one. It is given only at sites where every carrier is on or beside the defect, so its mean needn't be the difference of the mean levels. A carrier counts as spread if under about half of it lies in a sphere of 15 atoms' volume. So small a cell can't hold a shallow, hydrogen-like state. A state with no unpaired electron is spin-restricted. Each method has its own state of each charge, which is the lowest that it found, except that one with a spread carrier has to be 0.7 eV lower to count, and one with a carrier trapped elsewhere 0.5 eV. Charges that weren't tried can be lower, as the film itself can trap further carriers. A bond is any contact within 0.45 Å of the covalent radii's sum that no third atom bridges at over 80°. Formation energies have the Fermi level at the method's own valence edge, and exchange atoms with Cl₂ molecules and O₂ molecules. They leave out what the glass itself gained, where undoing the defect shows a gain. An atom's spin or share is that in its Voronoi cell.", "charges_tried": ["+1", "0", "−1"], "site": "2 of 6", "place_angstrom": [6.83, 5.93, 4.72], "bonds_of_the_O_that_was_there_in_r2scan": "Ta at 1.99, Ta at 2.07, Ta at 2.15 Å", "the_host_cells_atoms_by_number_of_bonds_in_r2scan": {"O": {"2": 39, "3": 36}, "Ta": {"5": 3, "6": 19, "7": 7, "8": 1}}, "structure_before_relaxing_made_from_the_r2scan_host": {"lattice_angstrom": [[10.972, 0.326, 0.178], [0.326, 10.692, 0.306], [0.178, 0.302, 11.403]], "positions_angstrom": {"O1": [9.12, 1.11, 5.41], "O2": [6.64, 9.66, 9.04], "O3": [6.94, 6.23, 7.43], "O4": [2.41, 11.3, 6.2], "O5": [-0.69, 6.85, 5.86], "O6": [0.71, 10.57, 8.87], "O7": [4.7, 2.61, 10.35], "O8": [5.0, 7.22, 8.99], "O9": [5.05, 10.96, 4.93], "O10": [4.13, 5.21, 5.41], "O11": [1.78, 2.2, 9.85], "O12": [7.24, 2.14, 0.61], "O13": [6.12, 8.64, 3.87], "O14": [2.3, 6.56, 7.61], "O15": [3.1, 6.68, 10.69], "O16": [1.21, -0.17, 0.06], "O17": [9.2, 5.9, 4.28], "O18": [11.85, 8.94, 10.78], "O19": [10.72, 2.73, 11.84], "O20": [6.11, 3.66, 3.48], "O21": [3.36, 7.73, 4.37], "O22": [10.75, 1.38, 3.61], "O23": [0.74, 7.41, 3.54], "O24": [1.09, 4.45, 0.43], "O25": [10.9, 8.22, 8.24], "O26": [7.34, 10.65, 6.46], "O27": [9.76, 2.86, 9.66], "O28": [2.49, 4.42, 9.53], "O29": [5.36, 8.13, 11.57], "O30": [5.08, 6.54, 2.51], "O31": [4.83, 9.87, 7.11], "O32": [9.37, 0.71, 1.64], "O33": [8.5, 4.32, 6.14], "O34": [7.92, 8.31, 6.05], "O35": [9.06, 9.84, 4.25], "O36": [0.17, 4.16, 8.31], "O37": [1.68, 2.04, 1.8], "O38": [10.62, 2.53, 6.91], "O39": [9.73, 5.13, 11.0], "O40": [7.64, 4.14, 8.94], "O41": [5.32, 7.67, 6.09], "O42": [-1.21, 10.54, 10.7], "O43": [2.3, 7.06, 1.43], "O44": [9.37, 5.84, 7.84], "O45": [1.03, 5.11, 5.94], "O46": [9.27, 8.24, 10.52], "O47": [0.05, 4.51, 2.79], "O48": [8.17, 2.11, 7.61], "O49": [3.13, 0.96, 8.37], "O50": [4.05, 9.06, 2.14], "O51": [7.53, 6.54, 10.31], "O52": [1.52, 9.93, 2.88], "O53": [2.13, 5.14, 3.78], "O54": [3.35, 3.11, 3.4], "O55": [2.87, 3.1, 7.06], "O56": [10.34, 6.9, 1.13], "O57": [4.72, 1.64, 1.7], "O58": [1.23, 2.74, 4.7], "O59": [5.44, 5.37, 10.97], "O60": [3.26, 9.29, 9.56], "O61": [6.61, 10.23, 1.36], "O62": [3.38, 4.55, 1.39], "O63": [5.05, 10.72, 10.9], "O64": [4.38, 2.5, 5.35], "O65": [4.72, 4.62, 8.47], "O66": [7.19, 1.25, 9.94], "O67": [7.52, 7.62, 1.45], "O68": [7.94, 5.13, 1.75], "O69": [11.21, 10.17, 6.13], "O70": [0.66, 6.06, 9.71], "O71": [6.82, 1.14, 3.43], "O72": [8.72, 3.01, 3.49], "O73": [9.09, 10.19, 8.16], "O74": [5.35, 1.66, 7.69], "Ta75": [2.46, 8.34, 2.86], "Ta76": [4.45, 6.31, 12.17], "Ta77": [7.82, 4.61, 3.48], "Ta78": [5.12, 9.08, 9.89], "Ta79": [0.24, 5.82, 4.24], "Ta80": [0.33, 6.09, 7.58], "Ta81": [2.77, 3.79, 5.21], "Ta82": [5.98, 8.61, 1.94], "Ta83": [0.95, 6.64, -0.04], "Ta84": [8.39, 6.34, 6.15], "Ta85": [1.78, 3.88, 2.24], "Ta86": [0.42, 0.71, 1.55], "Ta87": [5.6, 1.16, 0.05], "Ta88": [11.29, 4.23, 10.46], "Ta89": [8.83, 1.56, -0.27], "Ta90": [9.37, 9.85, 6.15], "Ta91": [8.78, 6.74, 11.74], "Ta92": [8.68, 1.03, 3.46], "Ta93": [0.26, 1.14, 5.36], "Ta94": [10.26, 9.46, 9.58], "Ta95": [5.11, 2.06, 3.51], "Ta96": [3.45, 2.87, 8.94], "Ta97": [7.32, 11.47, 8.37], "Ta98": [3.45, 6.04, 8.92], "Ta99": [6.5, 5.53, 9.11], "Ta100": [6.09, 9.38, 5.7], "Ta101": [3.84, 0.93, 6.44], "Ta102": [4.97, 6.63, 4.59], "Ta103": [2.15, 10.82, 9.91], "Ta104": [9.28, 3.69, 7.79], "Cl105": [6.83, 5.93, 4.72]}}, "gap_in_hse06_ev": 4.84, "gap_in_r2scan_ev": 3.73, "levels": [{"charges": "+1/0", "above_valence_edge_in_hse06_ev": 4.33, "below_conduction_edge_in_hse06_ev": 0.52, "above_valence_edge_in_r2scan_ev": 3.42, "notes_on_hse06": ["Here the spin changes on the atoms beside the Cl, and hardly on the Cl itself."]}, {"charges": "0/−1", "above_valence_edge_in_hse06_ev": 3.72, "below_conduction_edge_in_hse06_ev": 1.12, "above_valence_edge_in_r2scan_ev": 3.01, "notes_on_hse06": ["Here a carrier lies mainly on the film's atoms beyond the defect's first neighbours at charge −1, in a trap that the film has anyway or that the defect made."]}, {"charges": "+1/−1", "above_valence_edge_in_hse06_ev": 4.03, "below_conduction_edge_in_hse06_ev": 0.82, "above_valence_edge_in_r2scan_ev": 3.21, "notes_on_hse06": ["Here a carrier lies mainly on the film's atoms beyond the defect's first neighbours at charge −1, in a trap that the film has anyway or that the defect made."]}], "vertical_levels": [{"from_charge": "0", "to_charge": "+1", "above_valence_edge_in_hse06_ev": 3.38, "below_conduction_edge_in_hse06_ev": 1.46}], "states_in_hse06": [{"charge": "+1", "unpaired_electrons": 0, "lowest_of_the_charges_tried_at_fermi_levels": "below 4.03 eV", "formation_energy_in_hse06_ev": 0.62, "formation_energy_in_r2scan_ev": 1.31, "correction_included_in_hse06_ev": 0.16, "bonds_of_the_added_Cl": "Ta at 2.44, Ta at 2.56, Ta at 2.59 Å", "unpaired_electrons_tried_in_either_method": [0], "starts": {"HSE06": 2, "r²SCAN": 10}, "largest_force_ev_per_angstrom": 0.042, "relaxed_positions_of_atoms_that_moved_over_0.15_angstrom": {"O3": [6.97, 6.33, 7.63], "O4": [2.49, 11.32, 6.04], "O10": [3.85, 5.38, 5.47], "O13": [6.0, 8.55, 3.91], "O17": [9.06, 5.92, 4.39], "O20": [6.2, 3.64, 3.19], "O21": [3.1, 7.92, 4.51], "O25": [11.19, 8.37, 8.25], "O30": [4.93, 6.55, 2.62], "O33": [8.93, 4.55, 6.49], "O36": [0.01, 4.28, 8.3], "O38": [10.73, 2.35, 6.97], "O44": [9.4, 6.54, 8.11], "O52": [1.27, 9.82, 2.69], "Ta75": [2.31, 8.36, 2.83], "Ta77": [7.96, 4.56, 3.35], "Ta84": [8.49, 6.48, 6.46], "Ta102": [4.6, 6.84, 4.62], "Ta104": [9.37, 3.39, 7.87], "Cl105": [6.56, 5.29, 5.21]}}, {"charge": "0", "unpaired_electrons": 1, "carriers": "on or beside the defect", "formation_energy_in_hse06_ev": 4.95, "formation_energy_in_r2scan_ev": 4.73, "bonds_of_the_added_Cl": "Ta at 2.46, Ta at 2.53, Ta at 2.61 Å", "atoms_with_most_spin": [{"atom": "Ta102", "spin": 0.57, "from_the_added_atom_angstrom": 2.5, "bonds": "O at 1.85, O at 1.91, O at 1.95, O at 2.10, O at 2.40, Cl at 2.53 Å"}], "other_minima": [{"uncorrected_energy_over_this_in_hse06_ev": 0.21, "unpaired_electrons": 1, "carriers": "some trapped elsewhere in the film"}], "unpaired_electrons_tried_in_either_method": [1], "starts": {"HSE06": 3, "r²SCAN": 13}, "largest_force_ev_per_angstrom": 0.023, "relaxed_positions_of_atoms_that_moved_over_0.15_angstrom": {"O3": [6.99, 6.36, 7.65], "O4": [2.47, 11.33, 6.02], "O10": [3.87, 5.31, 5.46], "O17": [9.02, 5.94, 4.38], "O20": [6.15, 3.67, 3.17], "O21": [3.19, 7.9, 4.44], "O25": [11.21, 8.36, 8.24], "O33": [9.0, 4.57, 6.5], "O36": [0.01, 4.27, 8.31], "O38": [10.73, 2.35, 6.97], "O44": [9.41, 6.56, 8.11], "Ta84": [8.49, 6.49, 6.47], "Ta91": [8.76, 6.89, 11.74], "Ta102": [4.76, 6.76, 4.61], "Ta104": [9.37, 3.38, 7.87], "Cl105": [6.56, 5.14, 5.34]}}, {"charge": "−1", "unpaired_electrons": 0, "carriers": "some trapped elsewhere in the film", "lowest_of_the_charges_tried_at_fermi_levels": "above 4.03 eV", "formation_energy_in_hse06_ev": 8.67, "formation_energy_in_r2scan_ev": 7.73, "correction_included_in_hse06_ev": -0.04, "bonds_of_the_added_Cl": "Ta at 2.44, Ta at 2.53, Ta at 2.64 Å", "trapped_pairs": [{"what": "a pair of electrons", "mainly_on": [{"atom": "Ta81", "share": 0.29, "from_the_added_atom_angstrom": 3.6, "bonds": "O at 1.97, O at 2.03, O at 2.04, O at 2.06, O at 2.09, O at 2.11 Å"}, {"atom": "Ta102", "share": 0.29, "from_the_added_atom_angstrom": 2.5, "bonds": "O at 1.95, O at 1.95, O at 2.00, O at 2.10, O at 2.13, Cl at 2.53 Å"}]}], "other_minima": [{"uncorrected_energy_over_this_in_hse06_ev": 0.67, "unpaired_electrons": 0, "carriers": "on or beside the defect"}, {"uncorrected_energy_over_this_in_hse06_ev": 0.68, "unpaired_electrons": 2, "carriers": "some away from the defect"}], "unpaired_electrons_tried_in_either_method": [0, 2], "starts": {"HSE06": 3, "r²SCAN": 24}, "largest_force_ev_per_angstrom": 0.025, "relaxed_positions_of_atoms_that_moved_over_0.15_angstrom": {"O1": [9.44, 0.96, 5.55], "O4": [2.64, 11.55, 6.06], "O5": [-0.74, 7.24, 5.75], "O10": [3.66, 5.49, 6.38], "O13": [6.34, 8.96, 3.74], "O14": [2.06, 6.99, 7.77], "O15": [3.11, 6.45, 10.51], "O17": [9.1, 5.91, 4.43], "O20": [6.36, 3.49, 3.14], "O21": [2.88, 7.86, 4.44], "O22": [10.9, 1.44, 3.61], "O23": [0.62, 7.37, 3.34], "O24": [1.01, 4.47, 0.29], "O25": [10.89, 8.58, 8.04], "O26": [7.14, 10.67, 6.52], "O28": [2.41, 4.53, 9.01], "O29": [5.21, 8.08, 11.57], "O30": [4.73, 6.58, 2.64], "O33": [8.73, 4.55, 6.49], "O34": [7.66, 8.27, 6.04], "O35": [9.4, 9.7, 4.49], "O36": [-0.16, 4.32, 8.28], "O38": [10.83, 2.59, 6.88], "O41": [5.06, 7.68, 5.67], "O43": [2.29, 7.15, 1.26], "O44": [9.28, 6.65, 8.01], "O45": [0.76, 5.32, 6.04], "O47": [0.19, 4.58, 2.92], "O52": [1.34, 9.89, 2.71], "O53": [2.36, 5.34, 4.02], "O54": [3.6, 3.09, 3.39], "O55": [3.18, 2.96, 7.03], "O57": [4.82, 1.43, 1.72], "O58": [1.46, 2.95, 4.53], "O59": [5.5, 5.28, 11.11], "O61": [6.61, 10.08, 1.19], "O62": [3.22, 4.61, 1.48], "O64": [4.81, 2.62, 5.34], "O65": [4.83, 4.5, 8.63], "O67": [7.37, 7.43, 1.51], "O68": [8.26, 5.04, 1.77], "O69": [11.71, 10.27, 6.13], "O70": [0.51, 6.08, 9.64], "O71": [7.03, 1.01, 3.54], "O72": [8.89, 2.9, 3.73], "Ta75": [2.36, 8.38, 2.75], "Ta76": [4.33, 6.27, 12.03], "Ta77": [8.01, 4.43, 3.44], "Ta79": [0.14, 5.92, 4.28], "Ta80": [0.24, 6.27, 7.63], "Ta81": [3.2, 3.85, 5.26], "Ta83": [0.99, 6.51, -0.1], "Ta84": [8.36, 6.54, 6.39], "Ta85": [1.9, 3.79, 2.55], "Ta88": [11.15, 4.31, 10.42], "Ta90": [10.03, 9.64, 6.37], "Ta92": [8.87, 0.82, 3.68], "Ta93": [0.53, 1.29, 5.29], "Ta95": [5.3, 1.96, 3.45], "Ta97": [7.32, 11.28, 8.3], "Ta98": [3.5, 6.03, 8.39], "Ta101": [4.07, 1.01, 6.42], "Ta102": [4.15, 6.38, 4.54], "Ta104": [9.31, 3.42, 7.82], "Cl105": [6.42, 5.37, 5.04]}}]}